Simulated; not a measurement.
{"material": "Pm-3m LaCd(110) on P6₃/mcm Zr₅Ge₃(10-10)", "family": "joints between two conductors", "design": {"substrate": "Zr5Ge3", "film": "LaCd", "fit": 1}, "method": "One abrupt interface between two stoichiometric slabs in vacuum, at 0 K, with the film strained to the substrate. Indices are on the axes of each space group's standard setting. Each crystal was relaxed beforehand in r²SCAN+rVV10 in VASP. The learned potential PET-MAD ranked its faces and endings, and with D3 chose the arrangement, and but for magnetic metals and some other magnets set the film's thinning and inner displacements and each slab's far face, which DFT holds as they are. r²SCAN+rVV10 in our DFT code (PAW, 480 eV, dipole correction) relaxed up to 6 Å on each side of the interface, and the same atoms of each slab alone, for up to three pairs of endings. The values are those of the pair with the highest work of separation less the cost of its two cuts, which is the potential's less what the bare slabs gain in DFT.", "check_against_measurements": {"summary": "The works were compared with published values for 30 pairs. The 6 pairs of solid elements, whose values rest on estimated surface energies, were 0.27 J/m² off (root mean square), but the 24 of a metal on a carbide, nitride or boride, mostly measured as liquid drops and then raised by 28% (the median by which the solid metals' calculated surface energies exceed their liquids' measured surface tensions), were 1.3 J/m² too high on average, and their differences hardly beat predicting none (1.15 against 1.26 J/m²). The work functions of 41 faces, nearly all of elements, were 0.31 eV off, and 0.11 eV too low on average. Works between other compounds, and the distance, are unchecked. About a fifth of the library was added after this comparison: most of its magnets, ordered alloys and semimetals, every crystal of over 24 atoms, and those with Pr, Nd or a noble gas.", "properties": {"work of separation": {"bar": "missed, with an error in a change of 1.18 J/m², against a bar of 0.45 and 1.44 for predicting no change", "least_change_taken_as_resolved": "1.45 J/m²"}, "contact potential": {"bar": "missed, with an error in a change of 0.41 eV, against a bar of 0.30 and 0.82 for predicting no change", "least_change_taken_as_resolved": "0.45 eV"}}}, "warnings": ["Nothing tests how far the two crystals would react in time, or whether this interface could be grown. Other faces, endings or oxygen contents can give very different values."], "caution": "Some of these results are doubtful; see the notes after them.", "substrate": {"formula": "Zr5Ge3", "space_group": "P6_3/mcm", "lattice_lengths_A": [8.062, 8.062, 5.594], "face": "(10-10)", "cells_in_the_ending": 1, "outer_planes_before_relaxing": "Zr₂, Zr₂ at 0.6 Å, Ge₂ at 0.9 Å, Ge₂ at 2.5 Å", "on_the_relaxed_bare_face": "each element's outermost atom lies at a depth of 0.0 Å for Zr and 0.4 Å for Ge", "bare_work_function_eV": 3.58}, "film": {"formula": "LaCd", "space_group": "Pm-3m", "lattice_lengths_A": [3.905, 3.905, 3.905], "face": "(110)", "cells_in_the_ending": 1, "outer_planes_before_relaxing": "LaCd, LaCd at 2.8 Å", "on_the_relaxed_bare_face": "each element's outermost atom lies at a depth of 0.0 Å for Cd and 0.1 Å for La", "note": "The lattice lengths are the unstrained crystal's, and the bare levels the strained film's.", "bare_work_function_eV": 3.32}, "fit": "2 cells of LaCd(110) on 1 of Zr₅Ge₃(10-10), with [1-10] along [0001], in 45.1 Å² and 52 atoms; the film is strained by +3.2% and +1.3% in the plane and −2.4% along its normal", "values": {"work_of_separation_J_per_m2": 2.42, "shortest_distance_across_A": 2.8, "contact_potential_eV": -0.26}, "standard_errors": {}, "definitions": {"work_of_separation_J_per_m2": "The energy to part the interface into two relaxed slabs, with the film still strained.", "shortest_distance_across_A": "The shortest distance between an atom of the substrate and one of the film.", "contact_potential_eV": "The film's work function less the substrate's, on the bare faces that join."}, "search": ["the learned potential PET-MAD, with D3's dispersion, relaxed 30 placings of 3 pairs of endings, and has a work of separation of 2.55 J/m² for this one", "Zr₅Ge₃ ends, before relaxing and in one cell of its face, in Zr₂, Zr₂ at 0.6 Å, Ge₂ at 0.9 Å, Ge₂ at 2.5 Å", "LaCd ends, before relaxing and in one cell of its face, in LaCd, LaCd at 2.8 Å"], "other_endings": ["in the same DFT with Zr₅Ge₃ ending in Ge₂, Zr₂ at 0.4 Å, Zr₂ at 0.9 Å, Zr₂Ge₂ at 2.7 Å, which ranks 0.27 J/m² behind: contact potential −1.04 eV and work of separation 2.11 J/m², with a bare work function of 4.36 eV for Zr₅Ge₃ and Cd–Ge nearest across (its joined cell's furthest atom, of La, moved 0.55 Å)", "in the same DFT with Zr₅Ge₃ ending in Zr₂Ge₂, Zr₂ at 1.8 Å, Zr₂ at 2.3 Å, Ge₂ at 2.7 Å, which ranks 0.37 J/m² behind: contact potential −0.37 eV and work of separation 2.11 J/m², with a bare work function of 3.69 eV for Zr₅Ge₃ and Cd–Ge nearest across (its joined cell's furthest atom, of Cd, moved 0.69 Å)"], "bonding": "shortest distance across 2.80 Å (Cd–Ge, the film's atom first); contacts within 1.17 times their covalent radii and 0.7 Å of both atoms' shortest: Cd–Ge 2.2 per nm² at 2.80 Å, Cd–Zr 13.3 per nm² at 3.07–3.43 Å, La–Ge 2.2 per nm² at 3.08 Å, La–Zr 13.3 per nm² at 3.32–3.65 Å", "structure": {"cell_A": [[5.594, 0.0, 0.0], [0.0, 8.062, 0.0], [0.0, 0.0, 38.4]], "symbols": "Zr Zr Ge Ge Zr Zr Zr Zr Ge Ge Ge Ge Zr Zr Zr Zr Zr Zr Ge Ge Zr Zr Zr Zr Ge Ge Ge Ge Zr Zr Zr Zr La Cd La Cd La Cd La Cd La Cd La Cd La Cd La Cd La Cd La Cd", "substrate_atoms": 32, "positions_from_the_learned_potential_A": [[1.39, 2.22, 6.7], [4.19, 5.84, 6.7], [1.4, 5.01, 6.67], [4.2, 3.06, 6.67], [1.4, 7.06, 8.39], [4.2, 1.0, 8.39], [2.8, 4.03, 9.0], [5.59, 4.03, 9.0], [4.2, 6.5, 9.33], [1.4, 1.56, 9.33], [1.4, 5.6, 10.91], [4.2, 2.46, 10.91], [2.8, 8.06, 11.29], [0.0, 8.06, 11.29], [4.2, 5.05, 11.85], [1.4, 3.01, 11.85], [1.4, 6.08, 13.62], [4.2, 1.98, 13.62], [1.4, 0.9, 13.62], [4.2, 7.16, 13.62], [1.4, 2.99, 15.41], [4.2, 5.04, 15.36], [2.8, 8.05, 15.94], [0.01, 8.06, 15.94], [4.2, 2.48, 16.32], [1.4, 5.56, 16.29], [1.4, 1.53, 17.94], [4.2, 6.49, 17.84], [2.79, 4.02, 18.33], [0.02, 4.02, 18.34], [4.2, 1.04, 18.75], [1.4, 6.98, 18.7], [1.46, 1.04, 31.73], [4.26, 3.05, 31.63], [4.26, 1.04, 29.02], [1.46, 3.06, 29.15], [1.46, 1.04, 26.38], [4.26, 3.06, 26.38], [4.0, 0.84, 23.43], [1.09, 2.94, 23.83], [1.38, 1.27, 21.01], [4.2, 3.24, 21.0], [1.46, 5.07, 31.73], [4.26, 7.08, 31.63], [4.26, 5.07, 29.02], [1.46, 7.09, 29.15], [1.46, 5.07, 26.38], [4.26, 7.09, 26.38], [3.96, 4.98, 23.77], [1.15, 7.21, 23.88], [1.39, 5.19, 21.47], [4.18, 6.74, 20.67]], "relaxed_positions_A": [[1.39, 2.22, 6.7], [4.19, 5.84, 6.7], [1.4, 5.01, 6.67], [4.2, 3.06, 6.67], [1.4, 7.06, 8.39], [4.2, 1.0, 8.39], [2.8, 4.03, 9.0], [5.59, 4.03, 9.0], [4.2, 6.5, 9.33], [1.4, 1.56, 9.33], [1.4, 5.6, 10.91], [4.2, 2.46, 10.91], [2.8, 8.06, 11.29], [0.0, 8.06, 11.29], [4.2, 5.05, 11.85], [1.4, 3.01, 11.85], [1.4, 6.08, 13.62], [4.2, 1.98, 13.62], [1.4, 0.9, 13.62], [4.2, 7.16, 13.62], [1.4, 2.98, 15.41], [4.2, 5.04, 15.37], [2.8, 8.06, 15.94], [0.0, 8.06, 15.94], [4.19, 2.48, 16.33], [1.4, 5.56, 16.29], [1.4, 1.54, 17.95], [4.2, 6.49, 17.84], [2.79, 4.04, 18.33], [0.02, 4.04, 18.33], [4.2, 1.06, 18.76], [1.4, 6.95, 18.71], [1.44, 1.03, 31.87], [4.24, 3.04, 31.76], [4.24, 1.03, 29.15], [1.44, 3.05, 29.28], [1.44, 1.03, 26.52], [4.24, 3.05, 26.52], [3.97, 0.85, 23.37], [1.04, 2.91, 23.95], [1.36, 1.42, 21.03], [4.2, 3.3, 20.98], [1.44, 5.06, 31.87], [4.24, 7.08, 31.76], [4.24, 5.06, 29.15], [1.44, 7.08, 29.28], [1.44, 5.06, 26.52], [4.24, 7.08, 26.52], [3.92, 4.93, 23.84], [1.13, 7.25, 23.97], [1.42, 5.17, 21.51], [4.23, 6.68, 20.63]], "largest_force_eV_per_A": 0.03}, "notes_on_the_results": {"warnings": ["In the joined cell, through much of the slab of LaCd, some distances between neighbours have changed by about 0.4 Å beyond any strain, so it may no longer have the structure that is named."]}, "run_times": ["structure search with the learned potential PET-MAD and D3 (52 atoms): 201 s on 16 vCPUs (AMD EPYC).", "r²SCAN+rVV10 relaxation of a slab in our DFT code, 6 runs (32 to 52 atoms): 37 to 313 s each on 16 vCPUs (AMD EPYC, Intel Xeon).", "r²SCAN+rVV10 single point of a slab in our DFT code, 7 runs (20 to 52 atoms): 20 to 184 s each on 16 vCPUs (AMD EPYC).", "r²SCAN+rVV10 relaxation of a slab in our DFT code (20 atoms): 45 s on 16 vCPUs (AMD EPYC)."]}